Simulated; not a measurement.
{"title": "Ir dissolved in RuAl", "series": ["Guests in RuAl, on the Al site", "Guests in RuAl, on the Ru site", "Ir in intermetallic compounds, on a host atom's site"], "method": "Plane-wave PAW DFT in our DFT code, in a neutral periodic cell of the ideal crystal, of fixed size, at 0 K, with no zero-point energy or spin–orbit coupling. The learned potentials PET-MAD-S 1.6 and PET-OMat-S 1.0 proposed starting structures, and give none of the values. r²SCAN relaxed them with quicker settings: a 2×2×2 k-mesh, a smearing of 0.2 eV, coarser grids, larger cores for a host's late metals, and plane waves that fade out around 390 eV. r²SCAN's energies are single points at those structures, on a 5×5×5 mesh (interpolated from a coarser one) with that cutoff at 570 eV and a search for lower electronic and magnetic states, and are extrapolated from a smearing of 0.1 eV to none. PBEsol, RPBE and optB86b-vdW gave single points on the coarse mesh, with spin only where r²SCAN has moments and with those structures stretched to each one's own lattice, and take r²SCAN's correction for the mesh.", "definitions": "A solution energy is that of putting one guest atom in the crystal, and is positive where that costs energy. The guest comes from face-centred cubic Ir. A removed host atom goes to a reservoir at either of two limits. Each is where the host meets that pure element (hexagonal close-packed Ru; face-centred cubic Al) or, if that comes first, where the other element's vacancies cost nothing. Each method has its own limits, which are named as in r²SCAN. These are outer bounds, which ignore antisites, the host's other compounds and any that the guest would form. A relaxation volume is by how much the defect would swell a free crystal, from the cell's pressure. The strain energy is roughly what that swelling would take off the solution energy, and hasn't been taken off. A route's highest saddle includes the making of any vacancy, and so is its activation energy in equilibrium, along its easiest direction. Routes and sites that aren't listed aren't compared, and may be lower.", "known_errors": "These solution energies haven't been checked against measurements. In compounds, activation energies were on average 51% off the measured ones, and 9 of 10 were too high. That misses our mark for the values. In tests, a final mesh 1.6 times as dense moved 9 solution energies by 0.03 eV on average (0.9% of their size, and 0.06 eV at most). Cells of twice the size moved 15 solution energies by 0.05 eV on average (1.4% of their size, and 0.19 eV at most). VASP in our DFT code's place moved 9 solution energies by 0.01 eV on average (0.3% of their size, and 0.03 eV at most).", "doubts": ["Some of these results are doubtful; see the notes after them."], "host": {"name": "RuAl", "structure": "CsCl type", "space_group": "Pm-3m (221)", "r²SCAN lattice constants, Å": [2.983, 2.983, 2.983], "r²SCAN bulk modulus, GPa": 220, "supercell": "108 sites, at least 12.66 Å from their images", "formation energy, eV per atom": {"r²SCAN": -0.71, "PBEsol": -0.63, "RPBE": -0.63, "optB86b-vdW": -0.63}, "r²SCAN mean Bader charges, e": {"Ru": -2.12, "Al": 2.12}, "r²SCAN chemical potentials, in eV from the pure elements'": {"Ru-rich": {"Ru": 0.0, "Al": -1.42}, "Al-rich": {"Ru": -1.42, "Al": 0.0}}}, "sites": {"on the Ru site": {"solution energy, eV": {"against pure Ru": {"r²SCAN": -0.94, "PBEsol": -0.85, "RPBE": -0.82, "optB86b-vdW": -0.86}, "Ru-rich": {"r²SCAN": -0.94, "PBEsol": -0.85, "RPBE": -0.82, "optB86b-vdW": -0.86}, "Al-rich": {"r²SCAN": -2.37, "PBEsol": -2.1, "RPBE": -2.09, "optB86b-vdW": -2.12}}, "agreement": "r²SCAN, PBEsol, RPBE and optB86b-vdW put its value against pure Ru from -0.94 to -0.82 eV, a spread of 13% of r²SCAN's value.", "in r²SCAN": {"guest's nearest atoms' distances, Å": {"Al": [2.59, 2.59, 2.59, 2.59, 2.59, 2.59, 2.59, 2.59], "Ru": [2.98, 2.98, 2.98, 2.98, 2.98, 2.98]}, "guest's Bader charge, e": -2.68, "guest's Bader volume, Å³": 24.3, "guest's moment, μB": 0.0, "relaxation volume, Å³": 0.1, "those distances in the perfect crystal, Å": {"Al": [2.58, 2.58, 2.58, 2.58, 2.58, 2.58, 2.58, 2.58], "Ru": [2.98, 2.98, 2.98, 2.98, 2.98, 2.98]}, "guest's distance from the site, Å": 0.0, "largest move of a host atom, Å": 0.01, "strain energy of the fixed cell, eV": 0.0, "atoms around the guest (x y z from it, Å)": "Al -1.50 -1.50 -1.50; Al -1.50 -1.50 1.50; Al 1.50 -1.50 -1.50; Al -1.50 1.50 -1.50; Al -1.50 1.50 1.50; Al 1.50 1.50 1.50; Al 1.50 -1.50 1.50; Al 1.50 1.50 -1.50; Ru 0.00 -2.98 0.00; Ru 0.00 0.00 2.98; Ru 0.00 0.00 -2.98; Ru -2.98 0.00 0.00; Ru 0.00 2.98 0.00; Ru 2.98 0.00 0.00"}}, "on the Al site": {"solution energy, eV": {"against pure Al": {"r²SCAN": 2.06, "PBEsol": 2.14, "RPBE": 2.01, "optB86b-vdW": 2.13}, "Ru-rich": {"r²SCAN": 0.63, "PBEsol": 0.88, "RPBE": 0.74, "optB86b-vdW": 0.87}, "Al-rich": {"r²SCAN": 2.06, "PBEsol": 2.14, "RPBE": 2.01, "optB86b-vdW": 2.13}}, "agreement": "r²SCAN, PBEsol, RPBE and optB86b-vdW put its value against pure Al from 2.01 to 2.14 eV, a spread of 6% of r²SCAN's value.", "in r²SCAN": {"guest's nearest atoms' distances, Å": {"Ru": [2.59, 2.59, 2.59, 2.59, 2.59, 2.59, 2.59, 2.6], "Al": [3.0, 3.0, 3.0, 3.0, 3.0, 3.0]}, "guest's Bader charge, e": -0.48, "guest's Bader volume, Å³": 16.1, "guest's moment, μB": 0.98, "relaxation volume, Å³": 2.8, "those distances in the perfect crystal, Å": {"Ru": [2.58, 2.58, 2.58, 2.58, 2.58, 2.58, 2.58, 2.58], "Al": [2.98, 2.98, 2.98, 2.98, 2.98, 2.98]}, "guest's distance from the site, Å": 0.0, "largest move of a host atom, Å": 0.03, "strain energy of the fixed cell, eV": 0.0, "atoms around the guest (x y z from it, Å)": "Ru -1.50 -1.50 1.50; Ru 1.50 -1.50 1.50; Ru -1.50 -1.50 -1.50; Ru 1.50 -1.50 -1.50; Ru -1.50 1.50 1.50; Ru 1.50 1.50 -1.50; Ru -1.50 1.50 -1.50; Ru 1.50 1.50 1.50; Al 0.00 -3.00 0.00; Al -3.00 0.00 0.00; Al 3.00 0.00 0.00; Al 0.00 3.00 0.00; Al 0.00 0.00 3.00; Al 0.00 0.00 -3.00"}}}, "compared": {"Ru-rich": {"lowest of these sites": {"r²SCAN": "Ru site", "PBEsol": "Ru site", "RPBE": "Ru site", "optB86b-vdW": "Ru site"}, "each route's highest saddle over the guest on its lowest site, eV": {"by Ru vacancies": {"r²SCAN": 4.26, "PBEsol": 4.45, "RPBE": 3.98, "optB86b-vdW": 4.17}, "by Al vacancies": {"PBEsol": 7.31, "RPBE": 6.6, "optB86b-vdW": 6.99}}, "lowest of these routes": {"r²SCAN": "by Ru vacancies", "PBEsol": "by Ru vacancies", "RPBE": "by Ru vacancies", "optB86b-vdW": "by Ru vacancies"}}, "Al-rich": {"lowest of these sites": {"r²SCAN": "Ru site", "PBEsol": "Ru site", "RPBE": "Ru site", "optB86b-vdW": "Ru site"}, "each route's highest saddle over the guest on its lowest site, eV": {"by Ru vacancies": {"r²SCAN": 2.84, "PBEsol": 3.2, "RPBE": 2.72, "optB86b-vdW": 2.91}, "by Al vacancies": {"r²SCAN": 11.41, "PBEsol": 11.07, "RPBE": 10.41, "optB86b-vdW": 10.76}}, "lowest of these routes": {"r²SCAN": "by Ru vacancies", "PBEsol": "by Ru vacancies", "RPBE": "by Ru vacancies", "optB86b-vdW": "by Ru vacancies"}}}, "notes_on_the_results": {"doubts": ["The route by Al vacancies has doubts, which its own record lists."]}, "run_times": ["r²SCAN relaxation of the perfect supercell, in our DFT code (108 atoms): 33 s on 16 vCPUs (AMD EPYC).", "r²SCAN single points at the full cutoff, on the fine mesh with a search for lower electronic states, and on the coarse mesh, in our DFT code, 2 runs (108 atoms): 809 to 1,801 s each on 16 vCPUs (AMD EPYC).", "single points in PBEsol, RPBE, optB86b-vdW, in our DFT code, 3 runs (108 atoms): 143 to 1,328 s each on 8 vCPUs (AMD EPYC, Intel Xeon).", "relaxations of a reference crystal or molecule in each functional, in our DFT code, 8 runs (1 to 2 atoms): 6 to 22 s each on 8 vCPUs (AMD EPYC, Intel Xeon).", "a search for single sites' forms with the learned potential PET-MAD-S 1.6, which only proposes structures, 2 runs (108 atoms): 54 to 61 s each on 4 vCPUs (Intel Xeon).", "r²SCAN relaxations of one site, in our DFT code, 2 runs (108 atoms): 132 to 197 s each on 8 vCPUs (AMD EPYC).", "r²SCAN single points at the full cutoff, on the fine mesh with a search for lower electronic states, and on the coarse mesh, in our DFT code (108 atoms): 1,329 s on 32 vCPUs (AMD EPYC)."]}